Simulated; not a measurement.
{"series": "Guests in place of Cu at the (211) twin boundary of CuAl2 (θ phase)", "what_changes": "the guest", "about": "These values are gathered from the members' own records, and the series may have further members that aren't given here. A pair of members is compared in the methods that have both. The methods disagree on it if two put it in opposite orders, each by more than any stated margin, and it's otherwise too close to tell if one is within that margin. Signs are counted likewise. A percentage is null where the mean size is within the margin. Agreement between methods doesn't show that they're right.", "quantities": [{"quantity": "segregation energy, in eV: the guest's lowest form at the boundary less its lowest in the bulk, so negative where it's bound", "methods_and_checks": [{"for": ["Mg in place of Cu", "Al in place of Cu", "Si in place of Cu", "P in place of Cu", "S in place of Cu", "Cl in place of Cu", "Ti in place of Cu", "Ni in place of Cu", "Zn in place of Cu", "Ge in place of Cu", "Zr in place of Cu", "Mo in place of Cu", "Ru in place of Cu", "Pd in place of Cu", "Ag in place of Cu", "In in place of Cu", "Sn in place of Cu", "Ta in place of Cu", "W in place of Cu"], "about": "r²SCAN relaxations, from a learned potential's search, with the other methods as single points on those structures, scaled to their own lattices. They're at 0 K, with one guest in a small periodic cell. A guest is kept to its named sort of site, in the bulk too, though it may prefer another. In our tests on 6 cases in conducting compounds, twice the area moved the lowest segregation energy by 0.03 eV on average (3% of the mean size, and at most 0.05 eV), and the change in the work of separation by 0.02 eV on average (2% of the mean size, and at most 0.03 eV). Harder searches on other potentials found a form over 0.05 eV lower, in the bulk or at the boundary, in 1 of 20 random cases, and on the faces in 1 of 20. The wider cells were of NiAl, RuAl and TiN, the searches were in those, ZrN and TaN, and neither had a silicide or an antisite. Too few measurements could be compared to pass or fail our segregation energies in conducting compounds. Against the only one, a loosely measured free energy in NiAl, r²SCAN bound the guest too strongly, by 438% of the measured size."}, {"for": ["Mn in place of Cu", "Co in place of Cu"], "about": "r²SCAN relaxations, from a learned potential's search, with the other methods as single points on those structures, scaled to their own lattices. They're at 0 K, with one guest in a small periodic cell. A guest is kept to its named sort of site, in the bulk too, though it may prefer another. In our tests on 6 cases in conducting compounds, twice the area moved the lowest segregation energy by 0.03 eV on average (3% of the mean size, and at most 0.05 eV), and the change in the work of separation by 0.02 eV on average (2% of the mean size, and at most 0.03 eV). Harder searches on other potentials found a form over 0.05 eV lower, in the bulk or at the boundary, in 1 of 20 random cases, and on the faces in 1 of 20. The wider cells were of NiAl, RuAl and TiN, the searches were in those, ZrN and TaN, and neither had a silicide or an antisite. Too few measurements could be compared to pass or fail our segregation energies in conducting compounds. Against the only one, a loosely measured free energy in NiAl, r²SCAN bound the guest too strongly, by 438% of the measured size."}], "members": [{"member": "Mg in place of Cu", "note": "A form at the boundary that relaxed about 0.2 eV lower isn't counted, since in it the guest or a host's atom moved to the other element's site.", "r²SCAN": -0.71, "PBEsol": -0.66, "RPBE": -0.59}, {"member": "Al in place of Cu", "r²SCAN": -0.39, "PBEsol": -0.38, "RPBE": -0.31}, {"member": "Si in place of Cu", "r²SCAN": -0.16, "PBEsol": -0.18, "RPBE": -0.13}, {"member": "P in place of Cu", "r²SCAN": -0.21, "PBEsol": -0.2, "RPBE": -0.21}, {"member": "S in place of Cu", "r²SCAN": -0.5, "PBEsol": -0.59, "RPBE": -0.46}, {"member": "Cl in place of Cu", "note": "A form that counts at the boundary moves three or more of the host's atoms by over 0.6 Å in this narrow cell, so its energy may depend on the coverage. ", "r²SCAN": -0.63, "PBEsol": -0.74, "RPBE": -0.67}, {"member": "Ti in place of Cu", "note": "A form at the boundary that relaxed about 0.4 eV lower isn't counted, since in it the guest or a host's atom moved to the other element's site.", "r²SCAN": -0.73, "PBEsol": -0.62, "RPBE": -0.62}, {"member": "Mn in place of Cu", "r²SCAN": -0.23, "PBEsol": -0.21, "RPBE": -0.19}, {"member": "Co in place of Cu", "r²SCAN": -0.32, "PBEsol": -0.29, "RPBE": -0.28}, {"member": "Ni in place of Cu", "r²SCAN": -0.18, "PBEsol": -0.17, "RPBE": -0.16}, {"member": "Zn in place of Cu", "r²SCAN": -0.19, "PBEsol": -0.18, "RPBE": -0.17}, {"member": "Ge in place of Cu", "r²SCAN": -0.19, "PBEsol": -0.21, "RPBE": -0.18}, {"member": "Zr in place of Cu", "note": "A form at the boundary that relaxed about 0.7 eV lower isn't counted, since in it the guest or a host's atom moved to the other element's site.", "r²SCAN": -1.23, "PBEsol": -1.0, "RPBE": -0.98}, {"member": "Mo in place of Cu", "r²SCAN": -0.79, "PBEsol": -0.65, "RPBE": -0.63}, {"member": "Ru in place of Cu", "r²SCAN": -0.36, "PBEsol": -0.33, "RPBE": -0.33}, {"member": "Pd in place of Cu", "r²SCAN": -0.17, "PBEsol": -0.13, "RPBE": -0.13}, {"member": "Ag in place of Cu", "r²SCAN": -0.17, "PBEsol": -0.14, "RPBE": -0.14}, {"member": "In in place of Cu", "note": "A form at the boundary that relaxed about 0.2 eV lower isn't counted, since in it the guest or a host's atom moved to the other element's site.", "r²SCAN": -0.41, "PBEsol": -0.38, "RPBE": -0.34}, {"member": "Sn in place of Cu", "note": "A form at the boundary that relaxed about 0.4 eV lower isn't counted, since in it the guest or a host's atom moved to the other element's site.", "r²SCAN": -0.38, "PBEsol": -0.38, "RPBE": -0.32}, {"member": "Ta in place of Cu", "note": "A form at the boundary that relaxed about 0.7 eV lower isn't counted, since in it the guest or a host's atom moved to the other element's site.", "r²SCAN": -0.89, "PBEsol": -0.75, "RPBE": -0.75}, {"member": "W in place of Cu", "r²SCAN": -0.73, "PBEsol": -0.61, "RPBE": -0.58}], "agreement": {"margin": 0.05, "PBEsol against r²SCAN": {"on_each_member's_sign": {"agree": 21, "disagree": 0}, "on_each_pair's_order": {"agree": 164, "disagree": 4, "too_close_to_tell": 42}, "mean_difference": 0.0367, "mean_absolute_difference_as_percent_of_the_mean_size": 13.1, "mean_absolute_difference_in_changes_between_members_as_percent_of_their_mean_size": 25.5}, "RPBE against r²SCAN": {"on_each_member's_sign": {"agree": 21, "disagree": 0}, "on_each_pair's_order": {"agree": 165, "disagree": 2, "too_close_to_tell": 43}, "mean_difference": 0.0667, "mean_absolute_difference_as_percent_of_the_mean_size": 15.5, "mean_absolute_difference_in_changes_between_members_as_percent_of_their_mean_size": 22.2}}}, {"quantity": "change in the ideal work of separation, in eV for each guest, when the boundary is parted into two free faces, with the guest in its lowest form on or just under either face", "methods_and_checks": [{"for": ["Mg in place of Cu", "Al in place of Cu", "Si in place of Cu", "P in place of Cu", "S in place of Cu", "Cl in place of Cu", "Ti in place of Cu", "Ni in place of Cu", "Zn in place of Cu", "Ge in place of Cu", "Zr in place of Cu", "Mo in place of Cu", "Ru in place of Cu", "Pd in place of Cu", "Ag in place of Cu", "In in place of Cu", "Sn in place of Cu", "Ta in place of Cu", "W in place of Cu"], "about": "r²SCAN relaxations, from a learned potential's search, with the other methods as single points on those structures, scaled to their own lattices. They're at 0 K, with one guest in a small periodic cell. A guest is kept to its named sort of site, in the bulk too, though it may prefer another. In our tests on 6 cases in conducting compounds, twice the area moved the lowest segregation energy by 0.03 eV on average (3% of the mean size, and at most 0.05 eV), and the change in the work of separation by 0.02 eV on average (2% of the mean size, and at most 0.03 eV). Harder searches on other potentials found a form over 0.05 eV lower, in the bulk or at the boundary, in 1 of 20 random cases, and on the faces in 1 of 20. The wider cells were of NiAl, RuAl and TiN, the searches were in those, ZrN and TaN, and neither had a silicide or an antisite. Too few measurements could be compared to pass or fail our changes to cohesion in conducting compounds. r²SCAN had the right sign for 0 of 2 guests that mechanical tests find to strengthen NiAl's boundaries, or for 2 of 2 with the guest left where the cut finds it. No other compound was checked."}, {"for": ["Mn in place of Cu", "Co in place of Cu"], "about": "r²SCAN relaxations, from a learned potential's search, with the other methods as single points on those structures, scaled to their own lattices. They're at 0 K, with one guest in a small periodic cell. A guest is kept to its named sort of site, in the bulk too, though it may prefer another. In our tests on 6 cases in conducting compounds, twice the area moved the lowest segregation energy by 0.03 eV on average (3% of the mean size, and at most 0.05 eV), and the change in the work of separation by 0.02 eV on average (2% of the mean size, and at most 0.03 eV). Harder searches on other potentials found a form over 0.05 eV lower, in the bulk or at the boundary, in 1 of 20 random cases, and on the faces in 1 of 20. The wider cells were of NiAl, RuAl and TiN, the searches were in those, ZrN and TaN, and neither had a silicide or an antisite. Too few measurements could be compared to pass or fail our changes to cohesion in conducting compounds. r²SCAN had the right sign for 0 of 2 guests that mechanical tests find to strengthen NiAl's boundaries, or for 2 of 2 with the guest left where the cut finds it. No other compound was checked."}], "members": [{"member": "Mg in place of Cu", "note": "A form at the boundary that relaxed about 0.2 eV lower isn't counted, since in it the guest or a host's atom moved to the other element's site.", "r²SCAN": -0.85, "PBEsol": -0.87, "RPBE": -0.62}, {"member": "Al in place of Cu", "r²SCAN": -0.24, "PBEsol": -0.24, "RPBE": -0.1}, {"member": "Si in place of Cu", "r²SCAN": -0.73, "PBEsol": -0.58, "RPBE": -0.53}, {"member": "P in place of Cu", "r²SCAN": -1.68, "PBEsol": -1.25, "RPBE": -1.31}, {"member": "S in place of Cu", "r²SCAN": -2.88, "PBEsol": -2.68, "RPBE": -2.58}, {"member": "Cl in place of Cu", "note": "A form that counts at the boundary moves three or more of the host's atoms by over 0.6 Å in this narrow cell, so its energy may depend on the coverage. ", "r²SCAN": -3.71, "PBEsol": -3.48, "RPBE": -3.31}, {"member": "Ti in place of Cu", "note": "A form at the boundary that relaxed about 0.4 eV lower isn't counted, since in it the guest or a host's atom moved to the other element's site. A form that counts on the faces moves three or more of the host's atoms by over 0.6 Å in this narrow cell, so its energy may depend on the coverage. ", "r²SCAN": -0.32, "PBEsol": -0.19, "RPBE": -0.09}, {"member": "Mn in place of Cu", "r²SCAN": 0.02, "PBEsol": -0.14, "RPBE": -0.09}, {"member": "Co in place of Cu", "r²SCAN": 0.05, "PBEsol": 0.04, "RPBE": 0.04}, {"member": "Ni in place of Cu", "r²SCAN": 0.04, "PBEsol": 0.04, "RPBE": 0.04}, {"member": "Zn in place of Cu", "r²SCAN": -0.3, "PBEsol": -0.29, "RPBE": -0.26}, {"member": "Ge in place of Cu", "r²SCAN": -1.36, "PBEsol": -1.17, "RPBE": -1.12}, {"member": "Zr in place of Cu", "note": "A form at the boundary that relaxed about 0.7 eV lower isn't counted, since in it the guest or a host's atom moved to the other element's site. A form that counts on the faces moves three or more of the host's atoms by over 0.6 Å in this narrow cell, so its energy may depend on the coverage. ", "r²SCAN": -0.61, "PBEsol": -0.64, "RPBE": -0.39}, {"member": "Mo in place of Cu", "note": "A form that counts on the faces moves three or more of the host's atoms by over 0.6 Å in this narrow cell, so its energy may depend on the coverage. ", "r²SCAN": 0.07, "PBEsol": 0.12, "RPBE": 0.07}, {"member": "Ru in place of Cu", "r²SCAN": 0.02, "PBEsol": 0.03, "RPBE": 0.04}, {"member": "Pd in place of Cu", "r²SCAN": -0.02, "PBEsol": -0.01, "RPBE": -0.01}, {"member": "Ag in place of Cu", "r²SCAN": -0.71, "PBEsol": -0.6, "RPBE": -0.64}, {"member": "In in place of Cu", "note": "A form at the boundary that relaxed about 0.2 eV lower isn't counted, since in it the guest or a host's atom moved to the other element's site.", "r²SCAN": -1.83, "PBEsol": -1.64, "RPBE": -1.66}, {"member": "Sn in place of Cu", "note": "A form at the boundary that relaxed about 0.4 eV lower isn't counted, since in it the guest or a host's atom moved to the other element's site.", "r²SCAN": -2.32, "PBEsol": -2.07, "RPBE": -1.98}, {"member": "Ta in place of Cu", "note": "A form at the boundary that relaxed about 0.7 eV lower isn't counted, since in it the guest or a host's atom moved to the other element's site. A form that counts on the faces moves three or more of the host's atoms by over 0.6 Å in this narrow cell, so its energy may depend on the coverage. ", "r²SCAN": -0.3, "PBEsol": -0.17, "RPBE": -0.02}, {"member": "W in place of Cu", "note": "A form that counts on the faces moves three or more of the host's atoms by over 0.6 Å in this narrow cell, so its energy may depend on the coverage. ", "r²SCAN": 0.04, "PBEsol": 0.1, "RPBE": 0.05}], "agreement": {"margin": 0.05, "PBEsol against r²SCAN": {"on_each_member's_sign": {"agree": 15, "disagree": 0, "too_close_to_tell": 6}, "on_each_pair's_order": {"agree": 180, "disagree": 2, "too_close_to_tell": 28}, "mean_difference": 0.0919, "mean_absolute_difference_as_percent_of_the_mean_size": 13.1, "mean_absolute_difference_in_changes_between_members_as_percent_of_their_mean_size": 12.8}, "RPBE against r²SCAN": {"on_each_member's_sign": {"agree": 14, "disagree": 0, "too_close_to_tell": 7}, "on_each_pair's_order": {"agree": 180, "disagree": 2, "too_close_to_tell": 28}, "mean_difference": 0.15, "mean_absolute_difference_as_percent_of_the_mean_size": 18.7, "mean_absolute_difference_in_changes_between_members_as_percent_of_their_mean_size": 15.0}}}]}